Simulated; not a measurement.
{"formula": "HfBe", "space_group": "Cmcm", "property": "electric field gradients and quadrupole couplings", "method": {"name": "r²SCAN", "program": "dft", "known_error": "In our tests on 74 crystals, none a known magnet or with a U, 83 quadrupole couplings lay typically 10% from the measured ones, but small ones can be far off, and in four salts with nearly degenerate d orbitals Fe's Mössbauer splittings were mostly 1.6 to 3 times too large."}, "notes": ["The gradients are for atoms at rest. Vzz is the tensor's principal value of largest size. A coupling is the size of eQVzz/h, for the isotope's tabulated quadrupole moment Q (Stone, IAEA, INDC(NDS)-0833, 2021).", "Spin–orbit coupling is left out, which can move the gradients at and beside Hf. In our tests it moved some heavy elements' by next to nothing, and Bi's in Bi₂Se₃ by over half.", "The gradients are those of the magnetic state, whose order, uneven filling of the orbitals or slight distortion can give a site a gradient or an asymmetry that the structure's symmetry forbids. Where it makes a site's atoms differ, the largest is given. An NQR line leaves out the hyperfine field of that order, which would split it.", "The remaining notes are on the crystal's structure and ground state.", "A real form can lie above another if it is made at high pressure or temperature. DFT can also misrank two forms, as r²SCAN puts rutile above anatase, and hcp Co above bcc."], "caution": "Some of these results are doubtful; see the notes after them.", "structure": {"cell": {"a": 3.317, "b": 10.032, "c": 3.729}, "sites": [["Hf", "4c", 0, 0.1503, 0.25], ["Be", "4c", 0, 0.439, 0.25]], "relaxed_in": "r²SCAN", "starting_structure": "a calculated one from the Materials Project"}, "values": {"sites": {"Hf": {"Vzz_1e21_V_per_m2": 7.81, "asymmetry": 0.79, "isotope": "177Hf", "quadrupole_coupling_size_MHz": 636, "highest_NQR_line_MHz": 127}, "Be": {"Vzz_1e21_V_per_m2": 0.35, "asymmetry": 0.1, "Vzz_axis": "along a", "isotope": "9Be", "quadrupole_coupling_size_MHz": 0.45, "highest_NQR_line_MHz": 0.225}}}, "ground_state": {"method": "r²SCAN", "program": "dft", "energy_above_hull_meV_per_atom": 45, "magnetic_order": "ferromagnetic", "kind_of_order_is_decided_in_this_method": false}, "notes_on_the_results": {"notes": ["At Hf, a coarser mesh of k-points may change the gradient by up to a quarter, or by 0.04 × 10²¹ V/m² where it is small.", "The remaining notes are on the crystal's structure and ground state.", "Another structure of this formula, one built by analogy in space group Pm-3m, lies 7 meV per atom below the crystal.", "The magnetic order is undecided, since the lowest states are too close to rank with confidence. DFT often gives a metal weak moments that the real one lacks, so this one's may not be real."]}, "run_times": {"this_property": ["r²SCAN single point with electric field gradients, 2 runs (4 atoms, spin-polarised): 71 s (6,480 k-points) and 2.2 min (16,128 k-points) on 16 vCPUs (AMD EPYC)."]}}